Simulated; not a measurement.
{"formula": "Eu2InSbO7", "space_group": "Imma", "property": "orbital make-up of the electronic states", "method": {"name": "r²SCAN, with Löwdin's projections of the states", "program": "our DFT code", "known_error": "In our tests on 61 crystals, our DFT code and VASP agreed within 0.05 eV on a centre and 1 point on a share nine times in ten, but another choice of orbitals often changes a share by 10 to 60% of itself, and typically moves a centre by 0.1 eV, or by 0.3 for an early metal's d and 0.7 for a metal's p."}, "notes": ["Our DFT code projects the states on free atoms' orbitals, made orthogonal by Löwdin's method, and our own script averages over energy, so counts and shares are approximate.", "A shell's centre is the mean energy of the middle 80% of its filled states, over all its element's atoms, and its marks are the means around their 10% and 90% points. Its count includes its share of the bonds, so a formally empty shell has one too.", "What a shell has below the lowest energy that is counted, as in the 2s bands of N, O and F, is left out, so its count can be short.", "Energies are from the valence-band top, and states are counted down to −12 eV, or −17 for In 5s and Sb 5s. A shell may have gaps between its marks, so its centre is a mean and needn't be a level. Weight in a distant band can pull a mark far out, and the centre too.", "The shares of the highest filled and the lowest empty state are means over any states that are degenerate with them. Those within 0.3 eV can differ, since a flatter band nearby can outweigh that state.", "The rest of the states lies in shells that aren't named, such as most elements' outer s, or in no orbital, as between the atoms. Most metals' empty p shells aren't projected on, so their neighbours' counts and shares take in part of that weight.", "The d shell of Eu is wide enough to take in part of the neighbours' states, so its weight in the filled states can be too high.", "These states are calculated without spin–orbit coupling, which would split Eu 4f, In 5p and Sb 5p.", "The remaining notes are on the crystal's structure and ground state.", "r²SCAN puts Eu's filled 4f levels too high, which narrows the gap of a compound of divalent Eu or closes it, and its volume can be 5% too small. It also binds trivalent Eu too weakly, by about 0.6 eV for each Eu atom beyond its usual error, in our test against measurement.", "Beside the open 4f shell of trivalent Ce, Eu or Yb, the gap in r²SCAN usually opens at the 4f levels, and was 4 to 8 times too narrow in our tests on five oxides.", "r²SCAN can choose the wrong magnetic order, or give one to a crystal that really has none."], "caution": "The crystal's structure or ground state is in some doubt; see the notes after the results.", "structure": {"cell": {"a": 7.361, "b": 7.543, "c": 10.523}, "sites": [["Eu", "4a", 0, 0, 0], ["Eu", "4c", 0.25, 0.25, 0.25], ["In", "4d", 0.25, 0.25, 0.75], ["Sb", "4b", 0, 0, 0.5], ["O", "4e", 0, 0.25, 0.1292], ["O", "4e", 0, 0.25, 0.4349], ["O", "4e", 0, 0.25, 0.8539], ["O", "16j", 0.1982, 0.0271, 0.6246]], "relaxed_in": "r²SCAN", "starting_structure": "a guess, made by putting other elements into another crystal's structure, and relaxing or resizing it with learned potentials"}, "values": {"filled_shells": {"Eu 5d": {"electrons_per_atom": 1.1, "centre_eV": -2.95, "lower_mark_eV": -4.7, "upper_mark_eV": -1.5}, "Eu 4f": {"electrons_per_atom": 6.2, "centre_eV": -1.06, "lower_mark_eV": -1.9, "upper_mark_eV": -0.4}, "In 5s": {"electrons_per_atom": 0.5, "centre_eV": -4.94, "lower_mark_eV": -7.8, "upper_mark_eV": -2.6}, "In 5p": {"electrons_per_atom": 0.7, "centre_eV": -3.34, "lower_mark_eV": -5.1, "upper_mark_eV": -1.7}, "Sb 5s": {"electrons_per_atom": 0.7, "centre_eV": -8.19, "lower_mark_eV": -9.5, "upper_mark_eV": -5.4}, "Sb 5p": {"electrons_per_atom": 1.1, "centre_eV": -4.91, "lower_mark_eV": -6.6, "upper_mark_eV": -3.1}, "O 2p": {"electrons_per_atom": 4.9, "centre_eV": -2.54, "lower_mark_eV": -5.1, "upper_mark_eV": -1.0}}, "shares_within_0.3_eV_of_the_valence_band_top_percent": {"Eu 4f": 57, "O 2p": 39, "Eu 5d": 2, "the rest": 2}, "shares_within_0.3_eV_of_the_conduction_band_bottom_percent": {"Eu 4f": 85, "O 2p": 12, "Eu 5d": 1, "the rest": 2}, "shares_of_the_highest_filled_state_percent": {"Eu 4f": 54, "O 2p": 43, "the rest": 2}, "shares_of_the_lowest_empty_state_percent": {"Eu 4f": 93, "O 2p": 3, "the rest": 3}, "other_spins_edge_below_the_valence_band_top_eV": 0.2, "other_spins_edge_above_the_conduction_band_bottom_eV": 2.69, "top_and_bottom_have_opposite_spins": false}, "ground_state": {"method": "r²SCAN", "program": "our DFT code", "energy_above_hull_meV_per_atom": 0, "magnetic_order": "ferromagnetic"}, "notes_on_the_results": {"notes": ["The remaining notes are on the crystal's structure and ground state.", "Its Eu has a moment of about 6 μB, which marks it as trivalent, or nearly so. The real trivalent ion has no moment in its ground state, since its orbital moment, which is left out here, cancels its spin. r²SCAN also puts its one empty majority-spin 4f level at or just above the Fermi level, which closes any real gap or makes it far too narrow."]}, "run_times": {"this_property": ["Our DFT code, r²SCAN single point with density of states (22 atoms, 5×5×5 k-mesh, 9×9×9 k-mesh for the density of states, spin-polarised): 63 s on 16 vCPUs (AMD EPYC)."]}}